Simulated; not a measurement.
{"material": "amorphous Sc₃₆Al₃₅Hf₂₉ oxide", "nominal_atomic_percent": {"Al": 13.23, "Hf": 10.96, "O": 62.19, "Sc": 13.61}, "how_its_cells_were_made": "The learned potential PET-MAD-S 1.6 cooled 6 melts of about 100 atoms (starting temperature 3700 to 4400 K) at 82 to 96 K/ps, with its pressure corrected to DFT's, to 45% of their starting temperature, and then to 300 K in a few ps. VASP, in r²SCAN+rVV10 without spin, then relaxed each glass's atoms and volume at 0 K. Springs kept the hot anions from pairing. So fast a quench leaves more disorder than a real glass has, and the composition may really crystallise or unmix.", "cell": "Number 6 of 6. One cell's values scatter about the glass's.", "atoms_in_the_cell": {"Al": 14, "Hf": 11, "O": 64, "Sc": 14}, "structure": {"method": "A learned potential's quench, last relaxed in r²SCAN+rVV10 by our DFT code.", "cubic_cell_side_angstrom": 10.684, "positions_angstrom": {"Al": [[6.71, 8.03, 2.21], [6.3, 8.32, 9.78], [5.93, 4.84, 4.06], [6.65, 10.62, 8.75], [9.01, 1.27, 6.8], [8.39, 5.68, 10.67], [0.74, 7.86, 3.66], [6.37, 7.24, 5.34], [3.25, 5.96, 3.72], [5.33, 9.77, 4.43], [8.99, 8.56, 0.89], [5.31, 2.66, 1.99], [0.79, 6.97, 0.25], [2.5, 4.74, 1.05]], "Hf": [[0.5, 9.76, 7.02], [2.93, 6.45, 8.77], [8.5, 7.55, 7.5], [8.62, 5.97, 2.94], [3.14, 8.38, 1.87], [10.63, 3.39, 0.83], [8.7, 9.55, 4.22], [6.15, 5.4, 8.38], [7.97, 2.87, 9.32], [3.2, 0.89, 4.61], [8.54, 4.21, 6.18]], "O": [[1.96, 3.34, 1.93], [8.71, 0.52, 3.07], [4.36, 2.73, 7.58], [2.11, 4.93, 4.49], [6.96, 6.07, 6.57], [3.09, 10.08, 0.95], [0.96, 6.29, 9.25], [9.39, 4.43, 9.83], [9.63, 10.14, 0.8], [5.25, 6.87, 9.68], [10.34, 3.96, 5.2], [4.6, 5.85, 4.8], [3.76, 9.71, 3.66], [2.5, 2.56, 5.41], [10.61, 9.42, 3.64], [6.7, 6.65, 3.68], [1.07, 7.91, 1.82], [9.34, 2.99, 7.67], [3.4, 5.89, 2.0], [10.32, 6.45, 3.86], [9.17, 2.05, 0.07], [2.83, 1.05, 9.64], [6.75, 4.37, 10.12], [5.15, 8.44, 5.58], [4.35, 2.56, 0.51], [2.64, 7.69, 10.53], [0.99, 7.87, 5.64], [6.67, 9.44, 3.4], [10.39, 0.78, 7.83], [1.86, 5.08, 7.21], [6.95, 2.06, 2.07], [8.13, 2.23, 5.47], [7.23, 8.95, 0.56], [3.1, 8.14, 7.75], [9.01, 4.61, 1.59], [3.49, 4.89, 10.26], [2.27, 10.28, 5.99], [0.86, 1.34, 0.82], [6.91, 1.16, 10.0], [4.35, 5.45, 7.63], [5.51, 4.37, 2.41], [0.86, 5.3, 0.9], [5.05, 7.75, 1.66], [2.56, 7.56, 3.8], [5.17, 0.56, 5.38], [1.18, 3.18, 9.63], [7.79, 4.51, 4.19], [9.64, 5.73, 7.03], [5.22, 9.73, 9.35], [7.93, 8.18, 5.6], [1.31, 9.86, 8.87], [6.98, 3.71, 7.59], [7.23, 6.4, 1.22], [9.47, 10.49, 5.83], [8.58, 8.07, 2.58], [10.22, 2.57, 2.74], [7.37, 1.01, 7.57], [9.65, 7.1, 0.23], [5.43, 3.53, 5.15], [10.14, 8.34, 7.84], [4.19, 1.73, 2.97], [7.41, 9.02, 8.5], [1.66, 1.06, 3.34], [7.73, 6.57, 9.14]], "Sc": [[5.24, 5.78, 0.86], [7.91, 0.63, 0.96], [0.78, 1.01, 9.54], [0.24, 4.57, 8.47], [2.86, 1.39, 1.39], [0.6, 5.8, 5.69], [5.94, 2.13, 6.43], [8.35, 2.53, 3.44], [3.47, 2.87, 9.38], [1.17, 3.15, 3.96], [3.58, 4.17, 6.15], [3.04, 8.47, 5.75], [10.68, 0.42, 2.38], [3.15, 9.65, 9.56]]}}, "density": {"method": "The volume that VASP's r²SCAN+rVV10 gave after the learned potential's quench.", "known_error": "It was 4% from the measured density (root mean square) in 45 oxide glasses and dense films.", "g_per_cm3": 5.44}, "thermal_conductivity": {"method": "Calculated by the harmonic theory of Allen and Feldman, in r²SCAN+rVV10 without spin, by our plane-wave PAW DFT code. That relaxed the cell's atoms again at its volume, to 0.003 eV/Å, and found its force constants by perturbation theory, at 500 eV and Γ. They were interpolated to 4×4×4 wavevectors, with the long-ranged forces of the Born charges. A mode's diffusivity sums its couplings to the others by the heat flux, and we gave that sum's delta function a Gaussian's standard deviation of 1.2 meV, which is four spacings of the lower half of the modes. The modes have Bose–Einstein statistics, and the structure is frozen at every temperature. Anharmonicity, the long free paths of sound waves, any electrons' heat and a film's interfaces are left out.", "known_error": "It usually reads low, and it failed its check on films. For about 55 bulk oxide glasses at room temperature, it gave a median 0.8 of the measured value, and 0.65 to 1.1 for eight in ten. About a quarter of those were measured as diffusivities, which we multiplied by our own heat capacities. For 19 oxide and nitride films the median was 0.8 too, but that range was 0.5 to 1.6, and it predicted the changes between one laboratory's films no better than assuming none. In–Zn and In–Ga–Zn oxides read 0.45 to 0.75, and no oxide of Hf or Zr could be checked. Other temperatures are nearly unchecked, and the cold values can be much lower still, as Si₃N₄'s was at 100 K.", "at_300_k_w_per_m_k": 1.01, "along_x_y_and_z_at_300_k_w_per_m_k": [1.03, 1.03, 0.974], "by_temperature_w_per_m_k": {"100 K": 0.434, "150 K": 0.647, "200 K": 0.808, "250 K": 0.925, "300 K": 1.01, "400 K": 1.12, "500 K": 1.18, "600 K": 1.21}}, "dielectric_response": {"method": "Perturbation theory in r²SCAN+rVV10 by our DFT code, on a shifted 2×2×2 mesh, with the ions' part from the harmonic modes at Γ. One soft mode can dominate that part in a cell.", "known_error": "These weren't themselves checked against measurements. In 356 oxide cells both constants were a median 2% above those of a method in VASP, whose static constant erred by about 25% against measured oxides. That one was 1.6 to 1.8 times too high for five of nine films with much La or Zr, and only 0.4 to 0.6 of the four highest measured constants, those of Nb₂O₅, SrTa₂O₆, LaLuO₃ and a bismuth borate.", "electronic_dielectric_constant": 3.77, "static_dielectric_constant": 18.9, "mean_born_charges_e": {"Al": 2.9, "Hf": 4.75, "O": -2.25, "Sc": 3.65}}, "run_times": ["r²SCAN+rVV10 relaxation, perturbation theory with a field and Allen–Feldman sums in our DFT code (103 atoms): 564 s on 16 vCPUs (AMD EPYC)."]}